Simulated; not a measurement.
{"formula": "YTiCo4", "space_group": "F-43m", "property": "magnetic ordering temperature, exchange couplings and magnons", "method": {"name": "r²SCAN linear response, with a classical Monte Carlo", "program": "The DFT code and UppASD 6.0.2"}, "notes": ["The spins are turned slightly, with all the electrons free to relax, and the energy is mapped on E = −Σ J e·e over pairs of unit vectors, so a positive J favours parallel spins.", "The Curie–Weiss temperature is much rougher than an ordering temperature, and can have the wrong sign where couplings compete.", "A coupling's neighbours are the number of such pairs that an atom of its first site has, on average.", "The remaining notes are on the crystal's structure and ground state.", "r²SCAN puts the magnetic metals Cr, Fe and Co too low in energy beside many of their compounds, so one that has been made can seem unstable, most of all where that element is among its competing phases.", "r²SCAN can give a metal moments that are too large, or that the real one lacks, and can choose the wrong order."], "caution": "Some of these results are doubtful; see the notes after them.", "structure": {"cell": {"a": 6.949}, "sites": [["Y", "4a", 0, 0, 0], ["Ti", "4c", 0.25, 0.25, 0.25], ["Co", "16e", 0.6248, 0.6248, 0.6248]], "relaxed_in": "r²SCAN", "starting_structure": "a calculated one from the Alexandria database"}, "values": {"curie_temperature_K": 780, "mean_field_temperature_K": 1110, "curie_weiss_temperature_K": 1110, "model_keeps_the_order": true, "magnon_bandwidth_meV": 873, "spin_wave_stiffness_meV_Å2": 740, "exchange_stiffness_pJ_per_m": 13, "mean_spins_with_what_they_induce_μB": {"Co": 0.89}, "chief_couplings": [{"pair": "Co–Co", "distance_Å": 2.46, "neighbours": 6, "J_meV": 41.3}, {"pair": "Co–Co", "distance_Å": 4.26, "neighbours": 12, "J_meV": 4.5}, {"pair": "Co–Co", "distance_Å": 4.91, "neighbours": 6, "J_meV": -1.9}, {"pair": "Co–Co", "distance_Å": 4.91, "neighbours": 6, "J_meV": 1.2}, {"pair": "Co–Co", "distance_Å": 7.37, "neighbours": 3, "J_meV": 0.7}, {"pair": "Co–Co", "distance_Å": 7.37, "neighbours": 12, "J_meV": -0.5}, {"pair": "Co–Co", "distance_Å": 7.37, "neighbours": 3, "J_meV": 0.4}]}, "ground_state": {"method": "r²SCAN", "program": "dft", "energy_above_hull_meV_per_atom": 132, "magnetic_order": "ferrimagnetic"}, "notes_on_the_results": {"notes": ["In this calculation it is a metal. The moments on Y (0.50 μB) and Ti (1.23 μB) count as induced, and not as spins. Induced moments are by Hirshfeld's partitioning.", "All of one atom's couplings add up to: Co +286 meV. The model fades them out between 12 and 24 Å, and each sum is of the faded ones, though the chief couplings are given whole.", "In the model this order is stable against every small turn, so no spiral, canting or other order lies lower.", "Moments this small change their size as they turn, which the model leaves out, so the temperatures may be wrong by a factor of two or more.", "The magnons are from linear spin-wave theory without anisotropy. The higher magnons would be broadened by the electrons' spin flips. The model holds these small moments at a fixed size, so its magnons may be far off.", "The response is on a k-mesh of 1,024 points, with a smearing of 0.1 eV.", "A metal's distant couplings converge slowly. In our test on 142 metals of up to 16 atoms, by the force theorem, a k-mesh 1.5 times as fine, with the couplings faded out by 36 Å, changed the mean-field temperature by a median 1%. It changed those stiffnesses and magnon speeds that we would give as values by a median 3%, and one in ten by over 14%, and it reversed the order's stability against small turns in 9 of the metals."]}, "run_times": {"this_property": ["r²SCAN single point (6 atoms, 6×6×6 k-mesh, spin-polarised, light settings): 11 s on 4 vCPUs (Intel Xeon).", "r²SCAN single point with exchange couplings (6 atoms, 1,024 k-points, spin-polarised): 16 min on 8 vCPUs (Intel Xeon).", "UppASD, classical Heisenberg Monte Carlo temperature scan with the model's ground state and spin waves (4 spins and 5,464 couplings per cell, supercells of some thousands of spins): 10 min on 4 vCPUs (AMD EPYC).", "Together these used 2.8 vCPU-hours."]}}